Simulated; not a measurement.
{"material": "amorphous Si₈₅Ge₁₅ oxide", "nominal_atomic_percent": {"Ge": 5.0, "O": 66.67, "Si": 28.33}, "how_its_cells_were_made": "The learned potential PET-MAD-S 1.6 cooled 6 melts of about 99 atoms (starting temperature 4200 to 4500 K) at 92 to 99 K/ps, with its pressure corrected to DFT's, to 45% of their starting temperature, and then to 300 K in a few ps. VASP, in r²SCAN+rVV10 without spin, then relaxed each glass's atoms and volume at 0 K. Springs kept the hot anions from pairing. So fast a quench leaves more disorder than a real glass has, and the composition may really crystallise or unmix.", "cell": "Number 6 of 6. One cell's values scatter about the glass's.", "atoms_in_the_cell": {"Ge": 5, "O": 66, "Si": 28}, "structure": {"method": "A learned potential's quench, last relaxed in r²SCAN+rVV10 by our DFT code.", "cubic_cell_side_angstrom": 11.183, "positions_angstrom": {"Ge": [[2.19, 6.86, 1.36], [3.32, 1.2, 0.32], [10.27, 7.53, 4.78], [1.24, 4.73, 10.68], [8.46, 1.41, 1.26]], "O": [[2.13, 7.49, 3.04], [6.41, 6.62, 2.06], [8.69, 6.45, 8.91], [10.38, 9.8, 0.31], [1.43, 8.38, 0.77], [8.18, 4.51, 10.71], [10.08, 6.78, 3.22], [1.02, 9.41, 9.54], [1.08, 4.68, 6.35], [4.71, 2.49, 4.87], [1.56, 0.97, 0.67], [1.32, 3.49, 0.8], [2.96, 10.93, 8.79], [10.11, 6.18, 5.83], [2.84, 9.64, 4.52], [9.71, 4.59, 1.82], [8.31, 9.7, 9.76], [3.0, 2.14, 7.65], [10.89, 1.81, 7.0], [5.01, 11.05, 4.07], [0.44, 4.61, 3.81], [0.06, 6.27, 8.19], [4.67, 6.73, 7.57], [10.55, 7.61, 10.28], [5.47, 8.66, 0.75], [9.92, 8.49, 7.73], [6.36, 1.97, 3.07], [0.1, 2.06, 2.67], [8.94, 8.56, 5.25], [0.58, 8.39, 4.97], [5.19, 4.53, 6.33], [5.6, 4.18, 1.46], [9.94, 2.39, 0.47], [6.88, 0.22, 8.14], [8.15, 11.01, 0.75], [4.12, 0.08, 6.41], [1.39, 2.41, 5.07], [4.86, 8.86, 5.93], [8.87, 10.78, 6.61], [8.3, 2.16, 7.16], [3.65, 2.23, 10.16], [2.28, 6.08, 10.82], [10.68, 4.73, 10.45], [6.71, 6.71, 10.63], [3.45, 8.69, 10.16], [8.1, 8.4, 0.9], [4.07, 4.36, 8.67], [5.28, 5.03, 3.81], [8.9, 1.22, 2.92], [6.84, 0.93, 5.48], [4.29, 1.94, 1.56], [9.67, 2.78, 4.91], [2.8, 8.6, 7.64], [0.71, 5.86, 1.53], [5.69, 9.66, 9.54], [7.35, 8.91, 7.5], [2.92, 7.19, 5.52], [2.99, 4.4, 4.64], [9.84, 4.18, 7.29], [3.82, 6.14, 1.71], [4.13, 10.86, 0.25], [1.63, 3.73, 9.29], [7.06, 2.25, 0.7], [1.6, 0.15, 6.57], [6.54, 5.08, 8.59], [10.88, 0.5, 4.68]], "Si": [[7.69, 0.71, 6.83], [7.53, 5.67, 9.71], [10.84, 5.47, 2.66], [3.85, 7.8, 6.69], [6.69, 7.59, 0.81], [1.47, 4.02, 4.93], [7.04, 9.91, 8.76], [5.19, 5.54, 2.26], [2.54, 9.37, 9.02], [2.95, 0.55, 7.39], [4.55, 4.11, 4.92], [0.54, 2.16, 1.15], [9.57, 4.16, 0.25], [10.08, 7.25, 8.78], [4.21, 10.17, 5.19], [3.08, 3.13, 8.94], [5.77, 2.6, 1.68], [10.17, 1.67, 3.8], [9.65, 2.76, 6.57], [8.79, 9.15, 6.76], [10.91, 5.33, 6.92], [8.77, 9.66, 0.13], [5.71, 1.31, 4.4], [0.63, 1.18, 5.84], [5.13, 5.19, 7.8], [2.11, 8.16, 4.46], [4.69, 9.49, 10.8], [0.33, 8.78, 10.87]]}}, "density": {"method": "The volume that VASP's r²SCAN+rVV10 gave after the learned potential's quench.", "known_error": "It was 4% from the measured density (root mean square) in 45 oxide glasses and dense films.", "g_per_cm3": 2.62}, "thermal_conductivity": {"method": "Calculated by the harmonic theory of Allen and Feldman, in r²SCAN+rVV10 without spin, by our plane-wave PAW DFT code. That relaxed the cell's atoms again at its volume, to 0.003 eV/Å, and found its force constants by perturbation theory, at 500 eV and Γ. They were interpolated to 4×4×4 wavevectors, with the long-ranged forces of the Born charges. A mode's diffusivity sums its couplings to the others by the heat flux, and we gave that sum's delta function a Gaussian's standard deviation of 1.5 meV, which is four spacings of the lower half of the modes. The modes have Bose–Einstein statistics, and the structure is frozen at every temperature. Anharmonicity, the long free paths of sound waves, any electrons' heat and a film's interfaces are left out.", "known_error": "It usually reads low, and it failed its check on films. For about 55 bulk oxide glasses at room temperature, it gave a median 0.8 of the measured value, and 0.65 to 1.1 for eight in ten. About a quarter of those were measured as diffusivities, which we multiplied by our own heat capacities. For 19 oxide and nitride films the median was 0.8 too, but that range was 0.5 to 1.6, and it predicted the changes between one laboratory's films no better than assuming none. In–Zn and In–Ga–Zn oxides read 0.45 to 0.75, and no oxide of Hf or Zr could be checked. Other temperatures are nearly unchecked, and the cold values can be much lower still, as Si₃N₄'s was at 100 K.", "at_300_k_w_per_m_k": 0.855, "along_x_y_and_z_at_300_k_w_per_m_k": [0.848, 0.913, 0.803], "by_temperature_w_per_m_k": {"100 K": 0.444, "150 K": 0.607, "200 K": 0.717, "250 K": 0.796, "300 K": 0.855, "400 K": 0.937, "500 K": 0.989, "600 K": 1.02}}, "dielectric_response": {"method": "Perturbation theory in r²SCAN+rVV10 by our DFT code, on a shifted 2×2×2 mesh, with the ions' part from the harmonic modes at Γ. One soft mode can dominate that part in a cell.", "known_error": "These weren't themselves checked against measurements. In 356 oxide cells both constants were a median 2% above those of a method in VASP, whose static constant erred by about 25% against measured oxides. That one was 1.6 to 1.8 times too high for five of nine films with much La or Zr, and only 0.4 to 0.6 of the four highest measured constants, those of Nb₂O₅, SrTa₂O₆, LaLuO₃ and a bismuth borate.", "electronic_dielectric_constant": 2.32, "static_dielectric_constant": 4.54, "mean_born_charges_e": {"Ge": 3.36, "O": -1.63, "Si": 3.23}}, "run_times": ["r²SCAN+rVV10 relaxation, perturbation theory with a field and Allen–Feldman sums in our DFT code (99 atoms): 479 s on 16 vCPUs (AMD EPYC)."]}